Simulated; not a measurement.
{"step": "HCl* → Cl* + H*", "face": "tetragonal MoSi₂(110)", "about": "Part of a network of reactions for the thermal atomic layer deposition of MoSi2 on itself. The slab was cut from the crystal at rev-vdW-DF2's lattice (a = 3.215, c = 7.867 Å), and is 6.8 Å thick, with its lowest 50% of atoms held and Mo and Si outermost. In rev-vdW-DF2 its surface energy is 8% above that of the lowest face that was tried, (112), at chemical potentials midway between those of the film's equilibria with its two neighbouring solids. In rev-vdW-DF2's tests of this slab with Cl, CO and an adatom, a finer k-mesh than the energies' moved an energy of adsorption by up to 0.005 eV (0.2%), a wider cell (where the site was the same) by 0.007 eV (0.3%), and more held layers by 0.04 eV (2.1%), where the percentages are of those energies' mean size. The film is taken to be this form of the crystal, though it may grow in another, or be amorphous.", "method": "Plane-wave PAW DFT in our DFT code. rev-vdW-DF2 made the structures and vibrations, from starts that learned potentials proposed, and r²SCAN+rVV10, optB88-vdW and RPBE are single points on those structures. optB88-vdW is close kin to rev-vdW-DF2, so their agreement shows little, and RPBE has no dispersion, so it binds large fragments too weakly. A star marks what is adsorbed. Each fragment is alone in its cell on a clean face, where a film that grows is crowded and rough. Energies are electronic, with no zero-point energy unless they say so. The slab is Mo28Si56, with its lowest 42 atoms held, in a cell of 1.25 nm² by 22.5 Å, with a dipole correction. Its k-mesh is 2×2 shifted for structures and 3×3 for energies, which are extrapolated from a Gaussian smearing of 0.2 eV. Each energy had a search for lower electronic states. rev-vdW-DF2's also tested for a magnet, and the other methods have spin only where it found one. Wavenumbers are with the slab held still, so by the reduced mass the stretch of a bond to one of its atoms is too low, by up to about half where that atom is much the lighter. Reactants and products are each at their lowest found, and apart, from runs that aren't among those timed here. Free molecules and solids were relaxed in rev-vdW-DF2 too, in cells and meshes of their own, and each method has one cutoff for them and the slab. Atoms count as bonded within 1.22 times the sum of their covalent radii plus 0.1 Å, and hollows of different stacking aren't told apart.", "search": "The learned potential PET-MAD began 18 scans and 40 guesses with the bonds half made, and refined the lowest, which it also tried at 24 other places. Another learned potential climbed from 32 copies of the lowest tops. DFT tried 3 of the lowest paths, and a lower one may exist. Moves between sites and conformers are taken to be faster than the step. One calculator jumped between all these structures, which is the likely cause of any warning on its trajectory's energy.", "known_errors": ["Against 15 barriers of small molecules on Ru, Rh, Ir and NiAl, derived from measurements (three are those of functionals that match molecular beams, one of them RPBE), the mean absolute error was 0.41 eV (46% of the mean size) in rev-vdW-DF2, 0.50 (55%) in r²SCAN+rVV10, 0.35 (39%) in optB88-vdW and 0.16 (18%) in RPBE. On average rev-vdW-DF2 put the 7 from the gas 0.56 eV (77%) too low, the 5 splittings on the surface 0.29 eV (31%) too low and the 3 recombinations 0.28 eV (22%) too high. In rev-vdW-DF2, 29 differences between them of over 0.2 eV (0.87 on average) were 58% off, and 86% had the right sign. So rev-vdW-DF2 missed our pass mark (0.2 eV and 25%, with differences under 50% off and 85% right in sign). RPBE met it. Trends between faces are barely tested. No measured case had a halogen, a precursor or a large ligand, or was on Mo or a silicide.", "A random 162 steps were searched again on PET-MAD alone, about three times as hard and from another seed. In rev-vdW-DF2 its top was over 0.1 eV lower (about 14% of a typical barrier) in 24, and that much higher in 11. Only 10 of the lower ones were converged saddles that lead to the products, and those were at most 0.5 eV lower.", "As a test of the program alone, VASP made r²SCAN+rVV10 single points on the same structures for 1099 steps of smaller fragments without spin. Its barriers differed from our DFT code's by a mean 0.004 eV (0.6% of their mean size), and by at most 0.03."], "outcome": "The top is a saddle that was converged on DFT's forces, with a negative curvature along its mode. DFT relaxations from its two sides gave the structures before and after it. Those could stop at 0.05 eV/Å, so either may be a shelf and no true minimum. The saddle's mode hardly changes the reacting Cl–H distance, so it's mainly another motion, such as a turn, a slide or an approach to the slab.", "top_above_the_reactants_eV": {"rev-vdW-DF2": 0.03, "r²SCAN+rVV10": 0.03, "optB88-vdW": 0.04, "RPBE": 0.02, "range": "0.02 eV, of values near zero (0.01 eV without RPBE)"}, "top_above_the_free_molecule_eV": {"rev-vdW-DF2": -0.48, "r²SCAN+rVV10": -0.52, "optB88-vdW": -0.47, "RPBE": -0.03, "range": "0.49 eV, 131% of their mean size (0.05 eV without RPBE)", "signs": "too near zero to tell"}, "reaction_energy_eV": {"rev-vdW-DF2": -1.17, "r²SCAN+rVV10": -1.17, "optB88-vdW": -1.23, "RPBE": -1.1, "range": "0.13 eV, 11% of their mean size (0.06 eV without RPBE)", "signs": "agree"}, "rates": {"about": "By transition-state theory, at kT/h over the highest in free energy of the top and the two sides, with no tunnelling, diffusion or count of equivalent paths. Where two fragments meet, a constant is per site, and is to be multiplied by both coverages. The adsorbate's atoms vibrate harmonically on a rigid slab, with imaginary modes and those under 50 cm⁻¹ raised to that, which understates the entropy of what is loosely bound.", "°C": [200, 300, 400], "forward": {"rev-vdW-DF2_zero_point_change_to_the_top_eV": -0.04, "rev-vdW-DF2_prefactor_over_the_top_at_300_°C_per_s": "6.6e+12", "log10_rate_constant_per_s": {"rev-vdW-DF2": [12.9, 12.9, 12.9], "r²SCAN+rVV10": [12.9, 12.9, 12.9], "optB88-vdW": [12.8, 12.8, 12.9], "RPBE": [13.0, 13.1, 13.0], "range": [0.2, 0.3, 0.1], "range_without_RPBE": [0.1, 0.1, 0.0]}}, "backward": {"rev-vdW-DF2_zero_point_change_to_the_top_eV": 0.01, "rev-vdW-DF2_prefactor_over_the_top_at_300_°C_per_s": "1.4e+13", "log10_rate_constant_per_s": {"rev-vdW-DF2": [0.2, 2.5, 4.1], "r²SCAN+rVV10": [0.2, 2.5, 4.1], "optB88-vdW": [-0.5, 1.9, 3.6], "RPBE": [1.0, 3.2, 4.7], "range": [1.5, 1.3, 1.1], "range_without_RPBE": [0.7, 0.6, 0.5]}}, "from_the_gas": {"about": "Of an ideal gas that is trapped at every collision, and then either leaves or takes this step, on 15 sites a nm².", "collisions_per_site_and_s_at_10_Pa": [13000.0, 12000.0, 11000.0], "log10_chance_per_collision": {"rev-vdW-DF2": [0.0, 0.0, 0.0], "r²SCAN+rVV10": [0.0, 0.0, 0.0], "optB88-vdW": [0.0, 0.0, 0.0], "RPBE": [-1.6, -1.4, -1.4], "range": [1.6, 1.4, 1.4], "range_without_RPBE": [0.0, 0.0, 0.0]}}}, "in_rev-vdW-DF2": {"apart": {"HCl*": "Cl to 1 Mo", "Cl*": "Cl to 1 Mo", "H*": "H to 1 Mo"}, "along_the_path": {"before": {"eV_against_the_top_on_the_structures_mesh": -0.04, "parting_Cl1–H2_Å": 1.31, "bonded": "Cl to 1 Mo"}, "top": {"eV_against_the_top_on_the_structures_mesh": 0.0, "parting_Cl1–H2_Å": 1.34, "bonded": "Cl to 1 Mo"}, "after": {"eV_against_the_top_on_the_structures_mesh": -0.69, "parting_Cl1–H2_Å": 2.55, "bonded": "Cl to 1 Mo; H to 1 Mo and 1 Si"}}, "at_the_top": {"bonds_to_the_slab_Å": {"Cl1–Mo(s)": [2.75]}, "own_bonds_Å": {"Cl1–H2": 1.34}, "bader_charge_e": -0.06, "bader_charges_e": {"Cl1": -0.33, "H2": 0.28}, "work_function_eV": {"clean": 4.45, "with_it": 4.37}, "d_band_centre_of_the_bonded_atoms_when_clean_eV": -0.11, "largest_move_of_a_slab_atom_Å": 0.03, "wavenumbers_cm-1": "303i 62 71 132 226 2287", "structure_Å": "Cl1 0.00 0.00 2.67; H2 0.24 1.21 2.16; Mo(s) -0.02 -0.13 -0.07"}}, "notes": ["No barrier was sought between the gas and its adsorbed state."], "run_times": ["a search for a fragment's poses with the learned potential PET-MAD (86 atoms): 149 s on 16 vCPUs (AMD EPYC).", "a search for a step's saddles with the learned potential PET-MAD (86 atoms): 391 s on 16 vCPUs (AMD EPYC).", "rev-vdW-DF2 search for a saddle and its ends in our DFT code, with the learned potential PET-MAD choosing the steps, 2 runs (86 atoms): 424 to 430 s each on 16 vCPUs (AMD EPYC).", "rev-vdW-DF2 relaxation of a slab in our DFT code (84 atoms): 23 s on 16 vCPUs (AMD EPYC).", "rev-vdW-DF2 single point on a slab in our DFT code, with a search for lower electronic states, 3 runs (84 to 86 atoms): 35 to 388 s each on 16 vCPUs (AMD EPYC, Intel Xeon).", "r²SCAN+rVV10 single point on a slab in our DFT code, with a search for lower electronic states, 2 runs (84 to 86 atoms): 251 to 317 s each on 16 vCPUs (Intel Xeon).", "optB88-vdW single point on a slab in our DFT code, with a search for lower electronic states, 2 runs (84 to 86 atoms): 63 to 395 s each on 16 vCPUs (Intel Xeon).", "RPBE single point on a slab in our DFT code, with a search for lower electronic states, 2 runs (84 to 86 atoms): 101 to 113 s each on 16 vCPUs (Intel Xeon).", "searches for saddles and their ends with a learned potential, and not DFT (86 atoms): 18 s on one shared H100.", "rev-vdW-DF2 force constants of an adsorbate by finite differences in our DFT code (86 atoms): 463 s on 16 vCPUs (Intel Xeon)."]}